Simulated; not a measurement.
{"material": "amorphous Ta₅₁Si₃₅Hf₁₄ oxide", "nominal_atomic_percent": {"Hf": 4.3, "O": 69.28, "Si": 10.75, "Ta": 15.67}, "how_its_cells_were_made": "The learned potential PET-MAD-S 1.6 cooled 6 melts of about 102 atoms (starting temperature 4300 to 4500 K) at 95 to 99 K/ps, with its pressure corrected to DFT's, to 45% of their starting temperature, and then to 300 K in a few ps. VASP, in r²SCAN+rVV10 without spin, then relaxed each glass's atoms and volume at 0 K. Springs kept the hot anions from pairing. So fast a quench leaves more disorder than a real glass has, and the composition may really crystallise or unmix.", "cell": "Number 2 of 6. One cell's values scatter about the glass's.", "atoms_in_the_cell": {"Hf": 4, "O": 70, "Si": 11, "Ta": 16}, "structure": {"method": "A learned potential's quench, last relaxed in r²SCAN+rVV10 by our DFT code.", "cubic_cell_side_angstrom": 11.127, "positions_angstrom": {"Hf": [[4.34, 2.15, 2.92], [2.95, 9.45, 8.16], [8.33, 5.5, 2.63], [5.12, 0.6, 7.88]], "O": [[11.02, 1.33, 10.66], [6.25, 9.53, 0.07], [10.17, 9.17, 9.43], [9.97, 3.66, 9.83], [10.21, 5.34, 7.67], [4.64, 7.6, 5.19], [6.93, 3.17, 5.97], [5.34, 8.25, 2.67], [1.48, 6.78, 1.35], [6.79, 10.41, 8.75], [6.13, 5.45, 2.06], [8.51, 7.03, 9.61], [6.67, 0.72, 6.72], [6.68, 9.17, 5.26], [3.22, 0.19, 6.92], [7.24, 10.56, 2.38], [4.86, 0.44, 2.18], [7.34, 6.92, 4.03], [3.55, 5.98, 3.64], [3.75, 5.45, 0.83], [8.33, 4.18, 4.0], [7.89, 4.58, 8.57], [2.71, 7.98, 6.74], [5.15, 3.27, 0.59], [9.52, 10.59, 1.06], [1.0, 5.2, 3.22], [10.62, 1.99, 2.25], [9.73, 8.06, 0.59], [0.63, 9.88, 0.18], [5.91, 7.87, 9.21], [2.9, 3.35, 2.41], [3.44, 4.9, 6.35], [8.51, 1.92, 0.92], [4.41, 10.17, 9.41], [5.93, 3.03, 3.56], [3.61, 1.58, 4.64], [10.06, 11.0, 3.61], [9.84, 6.64, 2.98], [4.21, 10.17, 4.73], [0.03, 6.73, 10.07], [3.66, 9.68, 0.92], [1.03, 5.8, 5.93], [9.23, 0.42, 8.83], [5.38, 1.67, 9.53], [3.41, 3.43, 9.65], [0.32, 2.12, 4.93], [0.1, 8.97, 2.53], [1.68, 7.75, 4.28], [1.92, 10.76, 9.54], [9.64, 2.91, 7.35], [7.25, 6.79, 7.02], [5.66, 5.25, 4.99], [2.33, 8.03, 9.39], [1.31, 2.88, 7.49], [9.44, 0.62, 6.15], [6.15, 5.5, 10.63], [1.92, 5.5, 8.65], [0.78, 3.91, 0.67], [8.04, 1.61, 3.9], [0.37, 7.52, 7.71], [9.8, 7.06, 5.67], [4.86, 9.47, 7.15], [8.68, 9.2, 6.86], [0.43, 0.28, 7.74], [3.38, 1.37, 0.11], [1.74, 0.42, 2.05], [4.34, 2.71, 7.23], [9.18, 4.46, 1.2], [5.45, 5.2, 8.03], [1.64, 10.98, 4.76]], "Si": [[10.88, 6.42, 6.7], [7.34, 2.96, 4.39], [5.25, 4.93, 0.7], [5.87, 9.42, 9.62], [4.37, 2.43, 10.51], [9.87, 7.73, 10.13], [5.11, 9.13, 5.6], [9.42, 4.14, 8.4], [10.53, 9.36, 1.15], [3.13, 0.17, 5.27], [1.22, 6.94, 9.0]], "Ta": [[5.57, 9.89, 1.77], [10.16, 2.99, 0.48], [8.0, 7.76, 5.72], [10.9, 1.72, 6.68], [0.53, 7.11, 2.9], [2.68, 6.67, 5.44], [8.23, 10.93, 7.37], [2.02, 4.85, 1.69], [0.48, 0.83, 3.49], [10.98, 10.96, 9.56], [2.4, 10.88, 0.4], [5.41, 4.17, 6.5], [8.71, 0.69, 2.33], [6.89, 6.19, 9.0], [2.71, 3.93, 7.95], [5.33, 6.53, 3.6]]}}, "density": {"method": "The volume that VASP's r²SCAN+rVV10 gave after the learned potential's quench.", "known_error": "It was 4% from the measured density (root mean square) in 45 oxide glasses and dense films.", "g_per_cm3": 6.07}, "thermal_conductivity": {"method": "Calculated by the harmonic theory of Allen and Feldman, in r²SCAN+rVV10 without spin, by our plane-wave PAW DFT code. That relaxed the cell's atoms again at its volume, to 0.003 eV/Å, and found its force constants by perturbation theory, at 500 eV and Γ. They were interpolated to 4×4×4 wavevectors, with the long-ranged forces of the Born charges. A mode's diffusivity sums its couplings to the others by the heat flux, and we gave that sum's delta function a Gaussian's standard deviation of 1.2 meV, which is four spacings of the lower half of the modes. The modes have Bose–Einstein statistics, and the structure is frozen at every temperature. Anharmonicity, the long free paths of sound waves, any electrons' heat and a film's interfaces are left out.", "known_error": "It usually reads low, and it failed its check on films. For about 55 bulk oxide glasses at room temperature, it gave a median 0.8 of the measured value, and 0.65 to 1.1 for eight in ten. About a quarter of those were measured as diffusivities, which we multiplied by our own heat capacities. For 19 oxide and nitride films the median was 0.8 too, but that range was 0.5 to 1.6, and it predicted the changes between one laboratory's films no better than assuming none. In–Zn and In–Ga–Zn oxides read 0.45 to 0.75, and no oxide of Hf or Zr could be checked. Other temperatures are nearly unchecked, and the cold values can be much lower still, as Si₃N₄'s was at 100 K.", "at_300_k_w_per_m_k": 0.651, "along_x_y_and_z_at_300_k_w_per_m_k": [0.686, 0.681, 0.585], "by_temperature_w_per_m_k": {"100 K": 0.352, "150 K": 0.467, "200 K": 0.547, "250 K": 0.606, "300 K": 0.651, "400 K": 0.714, "500 K": 0.754, "600 K": 0.78}}, "dielectric_response": {"method": "Perturbation theory in r²SCAN+rVV10 by our DFT code, on a shifted 2×2×2 mesh, with the ions' part from the harmonic modes at Γ. One soft mode can dominate that part in a cell.", "known_error": "These weren't themselves checked against measurements. In 356 oxide cells both constants were a median 2% above those of a method in VASP, whose static constant erred by about 25% against measured oxides. That one was 1.6 to 1.8 times too high for five of nine films with much La or Zr, and only 0.4 to 0.6 of the four highest measured constants, those of Nb₂O₅, SrTa₂O₆, LaLuO₃ and a bismuth borate.", "electronic_dielectric_constant": 3.57, "static_dielectric_constant": 12.4, "mean_born_charges_e": {"Hf": 4.85, "O": -2.21, "Si": 3.78, "Ta": 5.87}}, "run_times": ["r²SCAN+rVV10 relaxation, perturbation theory with a field and Allen–Feldman sums in our DFT code (101 atoms): 563 s on 16 vCPUs (AMD EPYC)."]}